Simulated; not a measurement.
{"material": "amorphous B₁O₁.₀₉N₀.₂₇ on 4H-SiC", "family": "amorphous insulators on GaN and silicon carbide", "design": {"channel": "4H-SiC", "host": "B", "guest": null, "share": 0.1, "nitrogen": 0.2}, "what": "one periodic stack of amorphous B₁O₁.₀₉N₀.₂₇ and 4H-SiC(0001), with two interfaces", "formula": "B55C120H24N17O69Si120", "method": "Quenched from the melt with the learned potential PET-MAD, and partly relaxed in r²SCAN with the channel's inner planes held. The barriers use this stack's line-up, HSE06 edges for the channel, and dielectric-dependent PBE0 edges for the vibrating glass. The channel is two mirrored halves, whose backs are capped with hydrogen and face each other across a gap.", "check_against_measurements": {"summary": "Barriers for holes were compared with 18 photoemission values from three groups, mostly of simple oxides on GaN. A change of insulator within one group's values was 0.63 eV off, against 1.03 eV for predicting no change, but among the metal oxides alone it was hardly better than predicting no change. Barriers for electrons failed the same check (1.6 eV off, no better than no change), and oxynitrides, the interface's own dipole and the other properties are unchecked.", "properties": {"barrier for holes": {"bar": "missed, with an error in a change of 0.63 eV, where 0.5 was allowed and predicting no change gives 1.03", "least_change_taken_as_resolved": "0.65 eV"}}, "failed": {"barrier for electrons": "an error in a change of 1.63 eV, against a bar of 0.50 and 1.60 for predicting no change"}}, "known_limit": "Against 12 measured cases on GaN and SiC, ten of this method's conduction edges were within about 0.8 eV, as often high as low. MgO's was about 3 eV too low, and that of an oxide of Al and Ti 1.5 eV too high. So a change in the barrier for electrons between insulators was no better than predicting none.", "caveats": ["By our own rule, a cell is partly crystallised if its cations' strongest Bragg peak is over half a perfect crystal's. Glassy ones have 0.15 to 0.4 of it, and some lie between.", "The hybrid's gaps of these glasses can miss those of real films by about 2 eV either way. Silica's is 9.9 eV against a measured 8.9 (Afanas'ev and Stesmans, 2000), and MgO's barriers on GaN are 2.3 eV for holes and 0.1 for electrons, against a measured 1.2 and 2.8 (Supardan and colleagues, 2019)."], "quench_ps": 13.8, "partly_crystallised": false, "strongest_bragg_peak_of_the_cations": 0.12, "barriers_ev": {"electrons": 3.203, "holes": 2.027}, "r2scan_gap_at_one_k_point_ev": 2.772, "largest_force_left_ev_angstrom": 0.114, "structure_from_learned_potential": {"lattice_angstrom": [[9.228, 5.328, 0.0], [-9.228, 5.328, 0.0], [0.0, 0.0, 46.447]], "sites_fractional": [["Si", 1.0, 0.5071, 0.589], ["Si", 0.1565, 0.8296, 0.5899], ["Si", 0.0038, 0.9981, 0.5895], ["Si", 0.1586, 0.3343, 0.5884], ["Si", 0.3295, 0.6665, 0.5896], ["Si", 0.3372, 0.1686, 0.5915], ["Si", 0.4766, 0.4842, 0.592], ["Si", 0.6663, 0.83, 0.5909], ["Si", 0.5061, 0.0082, 0.591], ["Si", 0.6677, 0.3313, 0.588], ["Si", 0.8223, 0.6641, 0.5879], ["Si", 0.8376, 0.171, 0.5891], ["C", 0.1668, 0.6705, 0.5759], ["C", 0.3312, 0.9988, 0.5788], ["C", 0.1688, 0.1684, 0.5772], ["C", 0.3262, 0.4997, 0.5759], ["C", 0.5007, 0.8364, 0.5788], ["C", 0.4993, 0.3326, 0.5767], ["C", 0.6524, 0.6587, 0.5768], ["C", 0.8347, 0.9999, 0.5776], ["C", 0.6693, 0.1666, 0.5751], ["C", 0.8311, 0.5013, 0.5762], ["C", 0.9934, 0.8303, 0.5749], ["C", 0.9969, 0.3381, 0.5752], ["Si", 0.1668, 0.6674, 0.5355], ["Si", 0.333, 1.0, 0.5366], ["Si", 0.1676, 0.1668, 0.5361], ["Si", 0.3327, 0.5001, 0.5356], ["Si", 0.5004, 0.8342, 0.5365], ["Si", 0.4996, 0.3337, 0.5359], ["Si", 0.663, 0.6646, 0.536], ["Si", 0.8336, 0.9996, 0.5362], ["Si", 0.6672, 0.1663, 0.5352], ["Si", 0.833, 0.5002, 0.5354], ["Si", 0.9989, 0.8329, 0.5351], ["Si", 0.9995, 0.3345, 0.5352], ["C", 0.1667, 0.5, 0.5224], ["C", 0.3333, 0.8333, 0.5224], ["C", 0.1667, 1.0, 0.5224], ["C", 0.3333, 0.3333, 0.5224], ["C", 0.5, 0.6667, 0.5224], ["C", 0.5, 0.1667, 0.5224], ["C", 0.6667, 0.5, 0.5224], ["C", 0.8333, 0.8333, 0.5224], ["C", 0.6667, 1.0, 0.5224], ["C", 0.8333, 0.3333, 0.5224], ["C", 0.0, 0.6667, 0.5224], ["C", 0.0, 0.1667, 0.5224], ["Si", 0.1667, 0.5, 0.4816], ["Si", 0.3333, 0.8333, 0.4816], ["Si", 0.1667, 1.0, 0.4816], ["Si", 0.3333, 0.3333, 0.4816], ["Si", 0.5, 0.6667, 0.4816], ["Si", 0.5, 0.1667, 0.4816], ["Si", 0.6667, 0.5, 0.4816], ["Si", 0.8333, 0.8333, 0.4816], ["Si", 0.6667, 1.0, 0.4816], ["Si", 0.8333, 0.3333, 0.4816], ["Si", 0.0, 0.6667, 0.4816], ["Si", 0.0, 0.1667, 0.4816], ["C", 0.1667, 0.6667, 0.468], ["C", 0.3333, 0.0, 0.468], ["C", 0.1667, 0.1667, 0.468], ["C", 0.3333, 0.5, 0.468], ["C", 0.5, 0.8333, 0.468], ["C", 0.5, 0.3333, 0.468], ["C", 0.6667, 0.6667, 0.468], ["C", 0.8333, 0.0, 0.468], ["C", 0.6667, 0.1667, 0.468], ["C", 0.8333, 0.5, 0.468], ["C", 0.0, 0.8333, 0.468], ["C", 0.0, 0.3333, 0.468], ["Si", 0.1667, 0.6667, 0.4274], ["Si", 0.3333, 0.0, 0.4274], ["Si", 0.1667, 0.1667, 0.4274], ["Si", 0.3333, 0.5, 0.4274], ["Si", 0.5, 0.8333, 0.4274], ["Si", 0.5, 0.3333, 0.4274], ["Si", 0.6667, 0.6667, 0.4274], ["Si", 0.8333, 0.0, 0.4274], ["Si", 0.6667, 0.1667, 0.4274], ["Si", 0.8333, 0.5, 0.4274], ["Si", 0.0, 0.8333, 0.4274], ["Si", 0.0, 0.3333, 0.4274], ["C", 1.0, 0.5, 0.4139], ["C", 0.1667, 0.8333, 0.4139], ["C", 0.0, 0.0, 0.4139], ["C", 0.1667, 0.3333, 0.4139], ["C", 0.3333, 0.6667, 0.4139], ["C", 0.3333, 0.1667, 0.4139], ["C", 0.5, 0.5, 0.4139], ["C", 0.6667, 0.8333, 0.4139], ["C", 0.5, 1.0, 0.4139], ["C", 0.6667, 0.3333, 0.4139], ["C", 0.8333, 0.6667, 0.4139], ["C", 0.8333, 0.1667, 0.4139], ["Si", 1.0, 0.5, 0.3732], ["Si", 0.1667, 0.8333, 0.3732], ["Si", 0.0, 0.0, 0.3732], ["Si", 0.1667, 0.3333, 0.3732], ["Si", 0.3333, 0.6667, 0.3732], ["Si", 0.3333, 0.1667, 0.3732], ["Si", 0.5, 0.5, 0.3732], ["Si", 0.6667, 0.8333, 0.3732], ["Si", 0.5, 1.0, 0.3732], ["Si", 0.6667, 0.3333, 0.3732], ["Si", 0.8333, 0.6667, 0.3732], ["Si", 0.8333, 0.1667, 0.3732], ["C", 0.1667, 0.6667, 0.3596], ["C", 0.3333, 0.0, 0.3596], ["C", 0.1667, 0.1667, 0.3596], ["C", 0.3333, 0.5, 0.3596], ["C", 0.5, 0.8333, 0.3596], ["C", 0.5, 0.3333, 0.3596], ["C", 0.6667, 0.6667, 0.3596], ["C", 0.8333, 0.0, 0.3596], ["C", 0.6667, 0.1667, 0.3596], ["C", 0.8333, 0.5, 0.3596], ["C", 0.0, 0.8333, 0.3596], ["C", 0.0, 0.3333, 0.3596], ["H", 0.1667, 0.6667, 0.3366], ["H", 0.3333, 0.0, 0.3366], ["H", 0.1667, 0.1667, 0.3366], ["H", 0.3333, 0.5, 0.3366], ["H", 0.5, 0.8333, 0.3366], ["H", 0.5, 0.3333, 0.3366], ["H", 0.6667, 0.6667, 0.3366], ["H", 0.8333, 0.0, 0.3366], ["H", 0.6667, 0.1667, 0.3366], ["H", 0.8333, 0.5, 0.3366], ["H", 0.0, 0.8333, 0.3366], ["H", 0.0, 0.3333, 0.3366], ["Si", 0.9944, 0.4992, 0.0008], ["Si", 0.1631, 0.8376, 0.9998], ["Si", 0.0038, 0.9986, 0.0004], ["Si", 0.1578, 0.3331, 0.9992], ["Si", 0.3402, 0.6852, 0.9978], ["Si", 0.3359, 0.1727, 0.0006], ["Si", 0.4972, 0.495, 0.0005], ["Si", 0.6683, 0.8314, 0.0011], ["Si", 0.5071, 0.0071, 0.0], ["Si", 0.6702, 0.3297, 0.9998], ["Si", 0.8277, 0.67, 0.0019], ["Si", 0.8378, 0.1663, 0.0026], ["C", 0.1661, 0.6696, 0.0114], ["C", 0.3346, 0.0026, 0.0124], ["C", 0.1667, 0.17, 0.0132], ["C", 0.3305, 0.5045, 0.0103], ["C", 0.5054, 0.8396, 0.0137], ["C", 0.5037, 0.333, 0.014], ["C", 0.6599, 0.663, 0.0148], ["C", 0.8361, 0.9978, 0.0137], ["C", 0.6705, 0.1674, 0.0146], ["C", 0.8302, 0.5022, 0.0135], ["C", 0.9982, 0.8328, 0.0147], ["C", 0.9992, 0.3366, 0.015], ["Si", 0.1668, 0.6672, 0.0535], ["Si", 0.3336, 0.0005, 0.0538], ["Si", 0.1665, 0.1674, 0.0541], ["Si", 0.3325, 0.5013, 0.0532], ["Si", 0.5009, 0.8343, 0.0543], ["Si", 0.5012, 0.3333, 0.0544], ["Si", 0.665, 0.6655, 0.0549], ["Si", 0.8338, 0.9992, 0.0545], ["Si", 0.6669, 0.1666, 0.0547], ["Si", 0.8323, 0.5001, 0.0543], ["Si", 0.9999, 0.8333, 0.0548], ["Si", 0.0002, 0.3342, 0.0549], ["C", 0.1667, 0.5, 0.0676], ["C", 0.3333, 0.8333, 0.0676], ["C", 0.1667, 1.0, 0.0676], ["C", 0.3333, 0.3333, 0.0676], ["C", 0.5, 0.6667, 0.0676], ["C", 0.5, 0.1667, 0.0676], ["C", 0.6667, 0.5, 0.0676], ["C", 0.8333, 0.8333, 0.0676], ["C", 0.6667, 1.0, 0.0676], ["C", 0.8333, 0.3333, 0.0676], ["C", 0.0, 0.6667, 0.0676], ["C", 0.0, 0.1667, 0.0676], ["Si", 0.1667, 0.5, 0.1084], ["Si", 0.3333, 0.8333, 0.1084], ["Si", 0.1667, 1.0, 0.1084], ["Si", 0.3333, 0.3333, 0.1084], ["Si", 0.5, 0.6667, 0.1084], ["Si", 0.5, 0.1667, 0.1084], ["Si", 0.6667, 0.5, 0.1084], ["Si", 0.8333, 0.8333, 0.1084], ["Si", 0.6667, 1.0, 0.1084], ["Si", 0.8333, 0.3333, 0.1084], ["Si", 0.0, 0.6667, 0.1084], ["Si", 0.0, 0.1667, 0.1084], ["C", 0.1667, 0.6667, 0.122], ["C", 0.3333, 0.0, 0.122], ["C", 0.1667, 0.1667, 0.122], ["C", 0.3333, 0.5, 0.122], ["C", 0.5, 0.8333, 0.122], ["C", 0.5, 0.3333, 0.122], ["C", 0.6667, 0.6667, 0.122], ["C", 0.8333, 0.0, 0.122], ["C", 0.6667, 0.1667, 0.122], ["C", 0.8333, 0.5, 0.122], ["C", 0.0, 0.8333, 0.122], ["C", 0.0, 0.3333, 0.122], ["Si", 0.1667, 0.6667, 0.1626], ["Si", 0.3333, 0.0, 0.1626], ["Si", 0.1667, 0.1667, 0.1626], ["Si", 0.3333, 0.5, 0.1626], ["Si", 0.5, 0.8333, 0.1626], ["Si", 0.5, 0.3333, 0.1626], ["Si", 0.6667, 0.6667, 0.1626], ["Si", 0.8333, 0.0, 0.1626], ["Si", 0.6667, 0.1667, 0.1626], ["Si", 0.8333, 0.5, 0.1626], ["Si", 0.0, 0.8333, 0.1626], ["Si", 0.0, 0.3333, 0.1626], ["C", 1.0, 0.5, 0.1761], ["C", 0.1667, 0.8333, 0.1761], ["C", 0.0, 0.0, 0.1761], ["C", 0.1667, 0.3333, 0.1761], ["C", 0.3333, 0.6667, 0.1761], ["C", 0.3333, 0.1667, 0.1761], ["C", 0.5, 0.5, 0.1761], ["C", 0.6667, 0.8333, 0.1761], ["C", 0.5, 1.0, 0.1761], ["C", 0.6667, 0.3333, 0.1761], ["C", 0.8333, 0.6667, 0.1761], ["C", 0.8333, 0.1667, 0.1761], ["Si", 1.0, 0.5, 0.2168], ["Si", 0.1667, 0.8333, 0.2168], ["Si", 0.0, 0.0, 0.2168], ["Si", 0.1667, 0.3333, 0.2168], ["Si", 0.3333, 0.6667, 0.2168], ["Si", 0.3333, 0.1667, 0.2168], ["Si", 0.5, 0.5, 0.2168], ["Si", 0.6667, 0.8333, 0.2168], ["Si", 0.5, 1.0, 0.2168], ["Si", 0.6667, 0.3333, 0.2168], ["Si", 0.8333, 0.6667, 0.2168], ["Si", 0.8333, 0.1667, 0.2168], ["C", 0.1667, 0.6667, 0.2304], ["C", 0.3333, 0.0, 0.2304], ["C", 0.1667, 0.1667, 0.2304], ["C", 0.3333, 0.5, 0.2304], ["C", 0.5, 0.8333, 0.2304], ["C", 0.5, 0.3333, 0.2304], ["C", 0.6667, 0.6667, 0.2304], ["C", 0.8333, 0.0, 0.2304], ["C", 0.6667, 0.1667, 0.2304], ["C", 0.8333, 0.5, 0.2304], ["C", 0.0, 0.8333, 0.2304], ["C", 0.0, 0.3333, 0.2304], ["H", 0.1667, 0.6667, 0.2535], ["H", 0.3333, 0.0, 0.2535], ["H", 0.1667, 0.1667, 0.2535], ["H", 0.3333, 0.5, 0.2535], ["H", 0.5, 0.8333, 0.2535], ["H", 0.5, 0.3333, 0.2535], ["H", 0.6667, 0.6667, 0.2535], ["H", 0.8333, 0.0, 0.2535], ["H", 0.6667, 0.1667, 0.2535], ["H", 0.8333, 0.5, 0.2535], ["H", 0.0, 0.8333, 0.2535], ["H", 0.0, 0.3333, 0.2535], ["B", 0.3925, 0.3334, 0.9521], ["O", 0.5192, 0.3522, 0.6657], ["O", 0.797, 0.0804, 0.7997], ["O", 0.6116, 0.8474, 0.9071], ["O", 0.3117, 0.6466, 0.6244], ["B", 0.739, 0.7431, 0.9522], ["N", 0.8636, 0.6896, 0.7088], ["O", 0.9899, 0.2427, 0.6682], ["N", 0.4431, 0.8291, 0.8677], ["O", 0.6945, 0.9515, 0.6757], ["B", 0.1585, 0.2733, 0.8463], ["B", 0.5872, 0.3646, 0.7492], ["B", 0.8481, 0.3737, 0.8718], ["O", 0.5557, 0.4459, 0.8953], ["O", 0.224, 0.1081, 0.737], ["N", 0.1349, 0.3268, 0.625], ["O", 0.0714, 0.65, 0.6681], ["O", 0.9598, 0.2584, 0.9227], ["B", 0.5926, 0.342, 0.8896], ["N", 0.6826, 0.8156, 0.6279], ["B", 0.4934, 0.9616, 0.8494], ["N", 0.9757, 0.4845, 0.8568], ["O", 0.4302, 0.0439, 0.8527], ["O", 0.6978, 0.1595, 0.9231], ["O", 0.864, 0.1902, 0.6243], ["O", 0.0841, 0.736, 0.8396], ["O", 0.4861, 0.8675, 0.7114], ["B", 0.5515, 0.8806, 0.686], ["O", 0.0264, 0.9849, 0.6245], ["O", 0.8112, 0.686, 0.967], ["B", 0.04, 0.8796, 0.6394], ["B", 0.0558, 0.691, 0.7655], ["O", 0.6038, 0.9961, 0.8308], ["O", 0.3465, 0.9213, 0.7437], ["B", 0.3096, 0.4896, 0.873], ["N", 0.6946, 0.3107, 0.9624], ["B", 0.148, 0.7205, 0.6915], ["N", 0.9044, 0.9216, 0.8392], ["O", 0.599, 0.0329, 0.7492], ["B", 0.3281, 0.7147, 0.852], ["O", 0.235, 0.9513, 0.8867], ["B", 0.6403, 0.1634, 0.9494], ["O", 0.065, 0.3249, 0.8411], ["O", 0.7344, 0.7273, 0.923], ["O", 0.9625, 0.4803, 0.9658], ["B", 0.1704, 0.7375, 0.8176], ["B", 0.6807, 0.7735, 0.9016], ["B", 0.0157, 0.6388, 0.8608], ["B", 0.756, 0.5373, 0.7141], ["N", 0.409, 0.4249, 0.6281], ["O", 0.6271, 0.2051, 0.6678], ["O", 0.0168, 0.9844, 0.965], ["B", 0.4783, 0.9434, 0.7343], ["O", 0.1807, 0.5265, 0.763], ["B", 0.261, 0.5812, 0.7014], ["O", 0.8489, 0.5279, 0.9295], ["O", 0.9168, 0.1224, 0.7541], ["B", 0.9912, 0.2265, 0.7338], ["O", 0.0534, 0.891, 0.9218], ["O", 0.0002, 0.0546, 0.7943], ["B", 0.4868, 0.8432, 0.8979], ["N", 0.1116, 0.8054, 0.6266], ["B", 0.7339, 0.723, 0.6388], ["N", 0.4483, 0.3254, 0.761], ["B", 0.0993, 0.8466, 0.8983], ["B", 0.2163, 0.8693, 0.7302], ["N", 0.4789, 0.8035, 0.6602], ["B", 0.3793, 0.4074, 0.7693], ["B", 0.3013, 0.5395, 0.7509], ["O", 0.3415, 0.2019, 0.9656], ["O", 0.9723, 0.5459, 0.758], ["O", 0.3714, 0.1819, 0.6273], ["O", 0.2373, 0.302, 0.6694], ["B", 0.296, 0.2208, 0.7552], ["O", 0.8605, 0.1668, 0.9677], ["B", 0.4397, 0.3163, 0.6412], ["B", 0.0754, 0.9114, 0.9504], ["O", 0.4014, 0.5416, 0.896], ["O", 0.2342, 0.292, 0.7697], ["N", 0.9893, 0.6898, 0.8879], ["B", 0.1044, 0.2505, 0.6833], ["B", 0.3556, 0.6726, 0.6523], ["O", 0.4754, 0.1963, 0.891], ["B", 0.6267, 0.3301, 0.6764], ["O", 0.4848, 0.4663, 0.9652], ["N", 0.0779, 0.802, 0.7451], ["B", 0.0647, 0.6625, 0.6392], ["N", 0.5279, 0.022, 0.9625], ["B", 0.9828, 0.248, 0.9515], ["O", 0.1335, 0.1435, 0.8371], ["B", 0.0956, 0.0796, 0.7234], ["B", 0.8579, 0.745, 0.6806], ["B", 0.9728, 0.8065, 0.7259], ["O", 0.9813, 0.3508, 0.7347], ["O", 0.6766, 0.5015, 0.7389], ["O", 0.7254, 0.6949, 0.6678], ["O", 0.6771, 0.8133, 0.9658], ["B", 0.994, 0.2549, 0.639], ["O", 0.7073, 0.7467, 0.8735], ["B", 0.6272, 0.8644, 0.6513], ["B", 0.0097, 0.0374, 0.8234], ["O", 0.6697, 0.3115, 0.6229], ["B", 0.8608, 0.5566, 0.9009], ["O", 0.2781, 0.3546, 0.8634], ["O", 0.4115, 0.5466, 0.7683], ["O", 0.8015, 0.6642, 0.6231], ["O", 0.8345, 0.2424, 0.8799], ["B", 0.374, 0.0631, 0.8781], ["N", 0.2426, 0.5633, 0.86], ["O", 0.6273, 0.1601, 0.7928], ["O", 0.3489, 0.3348, 0.925], ["O", 0.204, 0.8619, 0.6998], ["O", 0.0083, 0.5348, 0.6241], ["B", 0.6132, 0.1833, 0.6387], ["O", 0.6294, 0.2641, 0.747], ["N", 0.076, 0.1993, 0.713], ["B", 0.6744, 0.0788, 0.8074], ["O", 0.9897, 0.9408, 0.7195], ["O", 0.7291, 0.4311, 0.6941], ["O", 0.1299, 0.7354, 0.7904], ["B", 0.4338, 0.4373, 0.9055], ["B", 0.2609, 0.3601, 0.6415], ["O", 0.3226, 0.5372, 0.7216], ["O", 0.9799, 0.8451, 0.6662], ["O", 0.1498, 0.8548, 0.9648], ["B", 0.8061, 0.835, 0.8557], ["B", 0.4388, 0.8794, 0.9485], ["O", 0.4139, 0.8683, 0.9191], ["O", 0.3007, 0.7509, 0.8245], ["B", 0.8283, 0.2172, 0.9092], ["O", 0.5445, 0.0482, 0.6258], ["O", 0.1192, 0.315, 0.964], ["B", 0.6172, 0.154, 0.7635], ["B", 0.0941, 0.4579, 0.8511], ["O", 0.2784, 0.5689, 0.6726], ["O", 0.3641, 0.7498, 0.9641], ["B", 0.0434, 0.4726, 0.7512], ["B", 0.833, 0.439, 0.9516], ["O", 0.1783, 0.6382, 0.7105], ["B", 0.9032, 0.087, 0.7824], ["N", 0.7524, 0.4201, 0.884]]}, "structure_after_r2scan": {"lattice_angstrom": [[9.228, 5.328, 0.0], [-9.228, 5.328, 0.0], [0.0, 0.0, 46.447]], "sites_fractional": [["Si", 0.0016, 0.5072, 0.5894], ["Si", 0.159, 0.8297, 0.5898], ["Si", 0.006, 0.998, 0.5898], ["Si", 0.1601, 0.3344, 0.5887], ["Si", 0.332, 0.667, 0.5899], ["Si", 0.3385, 0.1686, 0.5915], ["Si", 0.4784, 0.4842, 0.592], ["Si", 0.6686, 0.83, 0.591], ["Si", 0.5078, 0.0079, 0.591], ["Si", 0.669, 0.3311, 0.5881], ["Si", 0.8244, 0.6639, 0.5881], ["Si", 0.8395, 0.1713, 0.5895], ["C", 0.1687, 0.6699, 0.5759], ["C", 0.333, 0.999, 0.5786], ["C", 0.1701, 0.1687, 0.5773], ["C", 0.3278, 0.5002, 0.5759], ["C", 0.5025, 0.8364, 0.5786], ["C", 0.501, 0.3326, 0.5766], ["C", 0.6546, 0.6587, 0.5768], ["C", 0.8366, 0.0003, 0.5779], ["C", 0.6712, 0.1668, 0.5751], ["C", 0.8325, 0.501, 0.5762], ["C", 0.9951, 0.8302, 0.575], ["C", 0.9982, 0.3383, 0.5754], ["Si", 0.1671, 0.6672, 0.5357], ["Si", 0.3333, 0.9998, 0.5367], ["Si", 0.1678, 0.1669, 0.5362], ["Si", 0.3328, 0.5002, 0.5357], ["Si", 0.5007, 0.8342, 0.5366], ["Si", 0.5, 0.3337, 0.536], ["Si", 0.6632, 0.6644, 0.5361], ["Si", 0.834, 0.9998, 0.5364], ["Si", 0.6677, 0.1663, 0.5353], ["Si", 0.8332, 0.5001, 0.5356], ["Si", 0.999, 0.8328, 0.5353], ["Si", 0.9996, 0.3346, 0.5354], ["C", 0.1667, 0.5, 0.5224], ["C", 0.3333, 0.8333, 0.5224], ["C", 0.1667, 1.0, 0.5224], ["C", 0.3333, 0.3333, 0.5224], ["C", 0.5, 0.6667, 0.5224], ["C", 0.5, 0.1667, 0.5224], ["C", 0.6667, 0.5, 0.5224], ["C", 0.8333, 0.8333, 0.5224], ["C", 0.6667, 1.0, 0.5224], ["C", 0.8333, 0.3333, 0.5224], ["C", 0.0, 0.6667, 0.5224], ["C", 0.0, 0.1667, 0.5224], ["Si", 0.1667, 0.5, 0.4816], ["Si", 0.3333, 0.8333, 0.4816], ["Si", 0.1667, 1.0, 0.4816], ["Si", 0.3333, 0.3333, 0.4816], ["Si", 0.5, 0.6667, 0.4816], ["Si", 0.5, 0.1667, 0.4816], ["Si", 0.6667, 0.5, 0.4816], ["Si", 0.8333, 0.8333, 0.4816], ["Si", 0.6667, 1.0, 0.4816], ["Si", 0.8333, 0.3333, 0.4816], ["Si", 0.0, 0.6667, 0.4816], ["Si", 0.0, 0.1667, 0.4816], ["C", 0.1667, 0.6667, 0.468], ["C", 0.3333, 0.0, 0.468], ["C", 0.1667, 0.1667, 0.468], ["C", 0.3333, 0.5, 0.468], ["C", 0.5, 0.8333, 0.468], ["C", 0.5, 0.3333, 0.468], ["C", 0.6667, 0.6667, 0.468], ["C", 0.8333, 0.0, 0.468], ["C", 0.6667, 0.1667, 0.468], ["C", 0.8333, 0.5, 0.468], ["C", 0.0, 0.8333, 0.468], ["C", 0.0, 0.3333, 0.468], ["Si", 0.1667, 0.6667, 0.4274], ["Si", 0.3333, 0.0, 0.4274], ["Si", 0.1667, 0.1667, 0.4274], ["Si", 0.3333, 0.5, 0.4274], ["Si", 0.5, 0.8333, 0.4274], ["Si", 0.5, 0.3333, 0.4274], ["Si", 0.6667, 0.6667, 0.4274], ["Si", 0.8333, 0.0, 0.4274], ["Si", 0.6667, 0.1667, 0.4274], ["Si", 0.8333, 0.5, 0.4274], ["Si", 0.0, 0.8333, 0.4274], ["Si", 0.0, 0.3333, 0.4274], ["C", 1.0, 0.5, 0.4139], ["C", 0.1667, 0.8333, 0.4139], ["C", 0.0, 0.0, 0.4139], ["C", 0.1667, 0.3333, 0.4139], ["C", 0.3333, 0.6667, 0.4139], ["C", 0.3333, 0.1667, 0.4139], ["C", 0.5, 0.5, 0.4139], ["C", 0.6667, 0.8333, 0.4139], ["C", 0.5, 1.0, 0.4139], ["C", 0.6667, 0.3333, 0.4139], ["C", 0.8333, 0.6667, 0.4139], ["C", 0.8333, 0.1667, 0.4139], ["Si", 1.0, 0.5, 0.3732], ["Si", 0.1667, 0.8333, 0.3732], ["Si", 0.0, 0.0, 0.3732], ["Si", 0.1667, 0.3333, 0.3732], ["Si", 0.3333, 0.6667, 0.3732], ["Si", 0.3333, 0.1667, 0.3732], ["Si", 0.5, 0.5, 0.3732], ["Si", 0.6667, 0.8333, 0.3732], ["Si", 0.5, 1.0, 0.3732], ["Si", 0.6667, 0.3333, 0.3732], ["Si", 0.8333, 0.6667, 0.3732], ["Si", 0.8333, 0.1667, 0.3732], ["C", 0.1667, 0.6667, 0.3596], ["C", 0.3333, 0.0, 0.3596], ["C", 0.1667, 0.1667, 0.3596], ["C", 0.3333, 0.5, 0.3596], ["C", 0.5, 0.8333, 0.3596], ["C", 0.5, 0.3333, 0.3596], ["C", 0.6667, 0.6667, 0.3596], ["C", 0.8333, 0.0, 0.3596], ["C", 0.6667, 0.1667, 0.3596], ["C", 0.8333, 0.5, 0.3596], ["C", 0.0, 0.8333, 0.3596], ["C", 0.0, 0.3333, 0.3596], ["H", 0.1667, 0.6667, 0.3366], ["H", 0.3333, 0.0, 0.3366], ["H", 0.1667, 0.1667, 0.3366], ["H", 0.3333, 0.5, 0.3366], ["H", 0.5, 0.8333, 0.3366], ["H", 0.5, 0.3333, 0.3366], ["H", 0.6667, 0.6667, 0.3366], ["H", 0.8333, 0.0, 0.3366], ["H", 0.6667, 0.1667, 0.3366], ["H", 0.8333, 0.5, 0.3366], ["H", 0.0, 0.8333, 0.3366], ["H", 0.0, 0.3333, 0.3366], ["Si", 0.9948, 0.4972, 0.0004], ["Si", 0.164, 0.8349, 0.9997], ["Si", 0.0047, 0.9957, 0.9994], ["Si", 0.159, 0.3313, 0.999], ["Si", 0.3406, 0.6822, 0.9978], ["Si", 0.3361, 0.1706, 0.0006], ["Si", 0.4978, 0.4931, 0.0003], ["Si", 0.6691, 0.8288, 0.0005], ["Si", 0.507, 0.0043, 0.9997], ["Si", 0.6701, 0.3271, 0.9995], ["Si", 0.8288, 0.6673, 0.0019], ["Si", 0.8387, 0.1642, 0.0022], ["C", 0.1664, 0.6671, 0.0115], ["C", 0.3349, 0.0007, 0.0124], ["C", 0.1666, 0.1676, 0.0129], ["C", 0.3314, 0.5029, 0.0103], ["C", 0.5063, 0.8372, 0.0136], ["C", 0.504, 0.3312, 0.0141], ["C", 0.6607, 0.661, 0.0148], ["C", 0.8368, 0.9955, 0.0133], ["C", 0.6709, 0.1651, 0.0145], ["C", 0.8308, 0.5, 0.0135], ["C", 0.999, 0.8309, 0.0146], ["C", 1.0, 0.335, 0.0148], ["Si", 0.1666, 0.6666, 0.0534], ["Si", 0.3337, 0.0002, 0.0537], ["Si", 0.1661, 0.1667, 0.0539], ["Si", 0.3325, 0.501, 0.053], ["Si", 0.5014, 0.834, 0.0541], ["Si", 0.5014, 0.333, 0.0544], ["Si", 0.665, 0.6651, 0.0547], ["Si", 0.834, 0.9987, 0.0542], ["Si", 0.667, 0.1662, 0.0546], ["Si", 0.8322, 0.4996, 0.0542], ["Si", 0.9999, 0.833, 0.0546], ["Si", 0.0003, 0.3339, 0.0547], ["C", 0.1667, 0.5, 0.0676], ["C", 0.3333, 0.8333, 0.0676], ["C", 0.1667, 1.0, 0.0676], ["C", 0.3333, 0.3333, 0.0676], ["C", 0.5, 0.6667, 0.0676], ["C", 0.5, 0.1667, 0.0676], ["C", 0.6667, 0.5, 0.0676], ["C", 0.8333, 0.8333, 0.0676], ["C", 0.6667, 1.0, 0.0676], ["C", 0.8333, 0.3333, 0.0676], ["C", 0.0, 0.6667, 0.0676], ["C", 0.0, 0.1667, 0.0676], ["Si", 0.1667, 0.5, 0.1084], ["Si", 0.3333, 0.8333, 0.1084], ["Si", 0.1667, 1.0, 0.1084], ["Si", 0.3333, 0.3333, 0.1084], ["Si", 0.5, 0.6667, 0.1084], ["Si", 0.5, 0.1667, 0.1084], ["Si", 0.6667, 0.5, 0.1084], ["Si", 0.8333, 0.8333, 0.1084], ["Si", 0.6667, 1.0, 0.1084], ["Si", 0.8333, 0.3333, 0.1084], ["Si", 0.0, 0.6667, 0.1084], ["Si", 0.0, 0.1667, 0.1084], ["C", 0.1667, 0.6667, 0.122], ["C", 0.3333, 0.0, 0.122], ["C", 0.1667, 0.1667, 0.122], ["C", 0.3333, 0.5, 0.122], ["C", 0.5, 0.8333, 0.122], ["C", 0.5, 0.3333, 0.122], ["C", 0.6667, 0.6667, 0.122], ["C", 0.8333, 0.0, 0.122], ["C", 0.6667, 0.1667, 0.122], ["C", 0.8333, 0.5, 0.122], ["C", 0.0, 0.8333, 0.122], ["C", 0.0, 0.3333, 0.122], ["Si", 0.1667, 0.6667, 0.1626], ["Si", 0.3333, 0.0, 0.1626], ["Si", 0.1667, 0.1667, 0.1626], ["Si", 0.3333, 0.5, 0.1626], ["Si", 0.5, 0.8333, 0.1626], ["Si", 0.5, 0.3333, 0.1626], ["Si", 0.6667, 0.6667, 0.1626], ["Si", 0.8333, 0.0, 0.1626], ["Si", 0.6667, 0.1667, 0.1626], ["Si", 0.8333, 0.5, 0.1626], ["Si", 0.0, 0.8333, 0.1626], ["Si", 0.0, 0.3333, 0.1626], ["C", 1.0, 0.5, 0.1761], ["C", 0.1667, 0.8333, 0.1761], ["C", 0.0, 0.0, 0.1761], ["C", 0.1667, 0.3333, 0.1761], ["C", 0.3333, 0.6667, 0.1761], ["C", 0.3333, 0.1667, 0.1761], ["C", 0.5, 0.5, 0.1761], ["C", 0.6667, 0.8333, 0.1761], ["C", 0.5, 1.0, 0.1761], ["C", 0.6667, 0.3333, 0.1761], ["C", 0.8333, 0.6667, 0.1761], ["C", 0.8333, 0.1667, 0.1761], ["Si", 1.0, 0.5, 0.2168], ["Si", 0.1667, 0.8333, 0.2168], ["Si", 0.0, 0.0, 0.2168], ["Si", 0.1667, 0.3333, 0.2168], ["Si", 0.3333, 0.6667, 0.2168], ["Si", 0.3333, 0.1667, 0.2168], ["Si", 0.5, 0.5, 0.2168], ["Si", 0.6667, 0.8333, 0.2168], ["Si", 0.5, 1.0, 0.2168], ["Si", 0.6667, 0.3333, 0.2168], ["Si", 0.8333, 0.6667, 0.2168], ["Si", 0.8333, 0.1667, 0.2168], ["C", 0.1667, 0.6667, 0.2304], ["C", 0.3333, 0.0, 0.2304], ["C", 0.1667, 0.1667, 0.2304], ["C", 0.3333, 0.5, 0.2304], ["C", 0.5, 0.8333, 0.2304], ["C", 0.5, 0.3333, 0.2304], ["C", 0.6667, 0.6667, 0.2304], ["C", 0.8333, 0.0, 0.2304], ["C", 0.6667, 0.1667, 0.2304], ["C", 0.8333, 0.5, 0.2304], ["C", 0.0, 0.8333, 0.2304], ["C", 0.0, 0.3333, 0.2304], ["H", 0.1667, 0.6667, 0.2535], ["H", 0.3333, 0.0, 0.2535], ["H", 0.1667, 0.1667, 0.2535], ["H", 0.3333, 0.5, 0.2535], ["H", 0.5, 0.8333, 0.2535], ["H", 0.5, 0.3333, 0.2535], ["H", 0.6667, 0.6667, 0.2535], ["H", 0.8333, 0.0, 0.2535], ["H", 0.6667, 0.1667, 0.2535], ["H", 0.8333, 0.5, 0.2535], ["H", 0.0, 0.8333, 0.2535], ["H", 0.0, 0.3333, 0.2535], ["B", 0.4007, 0.33, 0.9519], ["O", 0.5213, 0.3521, 0.6656], ["O", 0.7999, 0.0242, 0.7998], ["O", 0.6222, 0.8433, 0.9066], ["O", 0.3194, 0.6521, 0.6247], ["B", 0.7415, 0.7375, 0.9519], ["N", 0.8762, 0.6883, 0.7087], ["O", 0.9946, 0.2504, 0.669], ["N", 0.4456, 0.8086, 0.8682], ["O", 0.7066, 0.9558, 0.6753], ["B", 0.1638, 0.2514, 0.8476], ["B", 0.6173, 0.3625, 0.751], ["B", 0.8558, 0.3581, 0.871], ["O", 0.566, 0.4339, 0.8925], ["O", 0.243, 0.1096, 0.7326], ["N", 0.1364, 0.3296, 0.6254], ["O", 0.0949, 0.6552, 0.668], ["O", 0.9631, 0.2533, 0.9225], ["B", 0.6022, 0.3282, 0.8882], ["N", 0.6861, 0.8142, 0.6281], ["B", 0.5031, 0.9405, 0.8497], ["N", 0.9845, 0.4671, 0.8564], ["O", 0.4423, 0.0255, 0.8523], ["O", 0.7015, 0.1547, 0.9232], ["O", 0.8662, 0.1918, 0.6248], ["O", 0.1005, 0.7174, 0.839], ["O", 0.5066, 0.879, 0.7121], ["B", 0.5648, 0.8867, 0.6863], ["O", 0.0323, 0.9845, 0.6245], ["O", 0.8131, 0.6806, 0.967], ["B", 0.0476, 0.8799, 0.6395], ["B", 0.0872, 0.7062, 0.7661], ["O", 0.6165, 0.9697, 0.8323], ["O", 0.3677, 0.9394, 0.743], ["B", 0.3158, 0.4727, 0.873], ["N", 0.6948, 0.3064, 0.9623], ["B", 0.1721, 0.7287, 0.6914], ["N", 0.9314, 0.8896, 0.8364], ["O", 0.6158, 0.0324, 0.7514], ["B", 0.3361, 0.6952, 0.8518], ["O", 0.2437, 0.9389, 0.8861], ["B", 0.6418, 0.1595, 0.9492], ["O", 0.0699, 0.302, 0.8417], ["O", 0.741, 0.7215, 0.9227], ["O", 0.962, 0.4774, 0.9656], ["B", 0.1929, 0.7336, 0.8171], ["B", 0.6939, 0.7722, 0.9009], ["B", 0.0281, 0.6226, 0.8603], ["B", 0.77, 0.5373, 0.7148], ["N", 0.4084, 0.4207, 0.6277], ["O", 0.6275, 0.204, 0.6677], ["O", 0.0195, 0.9781, 0.964], ["B", 0.4976, 0.9533, 0.7351], ["O", 0.2181, 0.5413, 0.7638], ["B", 0.2829, 0.5853, 0.7013], ["O", 0.8459, 0.5207, 0.9287], ["O", 0.9355, 0.1332, 0.757], ["B", 0.0114, 0.2319, 0.7358], ["O", 0.0602, 0.8799, 0.9209], ["O", 0.0254, 0.0451, 0.7935], ["B", 0.4928, 0.8301, 0.898], ["N", 0.1171, 0.8052, 0.6264], ["B", 0.7394, 0.7235, 0.6392], ["N", 0.4699, 0.3163, 0.7587], ["B", 0.1072, 0.8335, 0.8975], ["B", 0.2365, 0.8827, 0.7296], ["N", 0.4876, 0.8075, 0.6607], ["B", 0.404, 0.4021, 0.7664], ["B", 0.3324, 0.5448, 0.7506], ["O", 0.3454, 0.1989, 0.9657], ["O", 0.0078, 0.5585, 0.7605], ["O", 0.3739, 0.1803, 0.6271], ["O", 0.2375, 0.2951, 0.669], ["B", 0.3181, 0.2185, 0.7516], ["O", 0.864, 0.1644, 0.9675], ["B", 0.4415, 0.3145, 0.6411], ["B", 0.0777, 0.903, 0.9496], ["O", 0.4141, 0.5325, 0.8948], ["O", 0.2571, 0.2917, 0.7658], ["N", 0.999, 0.6757, 0.887], ["B", 0.1067, 0.2494, 0.6835], ["B", 0.3665, 0.6754, 0.6525], ["O", 0.4841, 0.1832, 0.8895], ["B", 0.6284, 0.3298, 0.6765], ["O", 0.4874, 0.4638, 0.9652], ["N", 0.0981, 0.8074, 0.7442], ["B", 0.0763, 0.6649, 0.6395], ["N", 0.5297, 0.0177, 0.9623], ["B", 0.9861, 0.2458, 0.9513], ["O", 0.1453, 0.1249, 0.838], ["B", 0.1078, 0.0789, 0.7219], ["B", 0.867, 0.7447, 0.6808], ["B", 0.9878, 0.8056, 0.7256], ["O", 0.0147, 0.3628, 0.7371], ["O", 0.7055, 0.5011, 0.7411], ["O", 0.7346, 0.6975, 0.6682], ["O", 0.6787, 0.8078, 0.9654], ["B", 0.9966, 0.2591, 0.6397], ["O", 0.7273, 0.7522, 0.8731], ["B", 0.6349, 0.8668, 0.6515], ["B", 0.0304, 0.0167, 0.8225], ["O", 0.6712, 0.3105, 0.6229], ["B", 0.8668, 0.5447, 0.8998], ["O", 0.2797, 0.3335, 0.8654], ["O", 0.4423, 0.543, 0.7666], ["O", 0.8038, 0.6623, 0.6232], ["O", 0.8358, 0.2242, 0.8795], ["B", 0.3838, 0.0481, 0.8772], ["N", 0.2492, 0.5433, 0.859], ["O", 0.6698, 0.1515, 0.7964], ["O", 0.3667, 0.3287, 0.9242], ["O", 0.2231, 0.8694, 0.6992], ["O", 0.012, 0.5359, 0.6244], ["B", 0.615, 0.1822, 0.6387], ["O", 0.6735, 0.2747, 0.7537], ["N", 0.0816, 0.1963, 0.713], ["B", 0.6947, 0.0494, 0.8092], ["O", 0.0005, 0.9395, 0.7195], ["O", 0.7296, 0.4288, 0.6943], ["O", 0.1652, 0.7617, 0.7903], ["B", 0.448, 0.4288, 0.904], ["B", 0.2617, 0.3591, 0.6417], ["O", 0.3467, 0.5418, 0.7212], ["O", 0.9889, 0.8436, 0.6662], ["O", 0.1516, 0.8484, 0.9647], ["B", 0.8309, 0.8242, 0.8546], ["B", 0.4431, 0.8742, 0.9484], ["O", 0.4223, 0.8592, 0.9191], ["O", 0.3173, 0.7345, 0.8238], ["B", 0.8302, 0.2068, 0.909], ["O", 0.5465, 0.0471, 0.6257], ["O", 0.1224, 0.314, 0.9638], ["B", 0.651, 0.1534, 0.7675], ["B", 0.1004, 0.4373, 0.8507], ["O", 0.2949, 0.5681, 0.6724], ["O", 0.3652, 0.7453, 0.9643], ["B", 0.078, 0.4853, 0.7533], ["B", 0.8323, 0.4351, 0.9511], ["O", 0.2069, 0.6496, 0.7103], ["B", 0.9204, 0.0696, 0.7829], ["N", 0.7626, 0.4068, 0.8832]]}, "definitions": "The barrier for holes is the channel's valence edge less the insulator's, and that for electrons is the insulator's conduction edge less the channel's. By our own rule, the glass's valence edge passes over one filled level for every 20 anions, which in oxides usually puts it 0.2 to 0.7 eV under the highest, and with nitrogen can put it further. Its conduction edge passes over up to as many empty levels that are spread over fewer than ten atoms.", "run_times": ["r²SCAN and HSE06 on the channel's crystal (8 atoms): 8 s on 16 vCPUs (Intel Xeon).", "melt, quench and vibrations of the glass with PET-MAD, 6 runs (137 atoms): 1,628 to 3,449 s each on 4 vCPUs (AMD EPYC, Intel Xeon).", "r²SCAN relaxation of the glass in the DFT code, 6 runs (137 atoms): 357 to 791 s each on 16 vCPUs (AMD EPYC, Intel Xeon).", "levels of the glass in the DFT code, once with HSE06 and twice with dielectric-dependent PBE0, 6 runs (137 atoms): 206 to 301 s each on 16 vCPUs (AMD EPYC).", "melt and quench of the insulator on the channel with PET-MAD, 10 runs (309 atoms): 656 to 1,966 s each on 16 vCPUs (AMD EPYC, Intel Xeon).", "r²SCAN relaxation of the stack in the DFT code, 10 runs (405 atoms): 210 to 506 s each on 16 vCPUs (Intel Xeon)."]}